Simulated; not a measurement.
{"formula": "Na3CoO3", "space_group": "P-1", "property": "magnetic ordering temperature, exchange couplings and magnons", "method": {"name": "r²SCAN+U (U = 2.3 eV on Co) fit to collinear orders' energies, with a classical Monte Carlo", "program": "The DFT code and UppASD 6.0.2", "known_error": "On oxides and fluorides with a U it was mostly too low, and came within a quarter of the measured ordering temperature for 7 of 9 in our first test but only 1 of 11 in a second, where it gave 0.1 to 2 times the measured one, and it was far too high for a ferromagnetic iodide."}, "notes": ["The couplings are from the energies of collinear orders, with the relaxed crystal held. 23 runs were made, in cells of up to 28 atoms. The k-meshes have 24 to 48 points.", "The magnons are from linear spin-wave theory without anisotropy.", "The Curie–Weiss temperature is much rougher than an ordering temperature, and can have the wrong sign where couplings compete.", "A coupling's neighbours are the number of such pairs that an atom of its first site has, on average.", "With the same couplings, quantum spins S would have mean-field and Curie–Weiss temperatures (S + 1)/S times as large as these classical ones.", "With a U the couplings and magnons may still be too strong. Classical spins order too low, which can hide that in the temperature.", "The remaining notes are on the crystal's structure and ground state.", "In our tests on oxides, the gap in r²SCAN with a U missed measured ones by 0.5 eV on average, and was about as often too wide as too narrow.", "r²SCAN+U can choose the wrong magnetic order, or give one to a crystal that really has none."], "caution": "The crystal's structure or ground state is in some doubt; see the notes after the results.", "values": {"neel_temperature_K": 17, "mean_field_temperature_K": 137, "curie_weiss_temperature_K": 111, "model_keeps_the_order": true, "magnon_bandwidth_meV": 34, "fastest_magnon_speed_km_per_s": 1.4, "slowest_magnon_speed_km_per_s": 0.28, "mean_spins_with_what_they_induce_μB": {"Co": 4.0}, "chief_couplings": [{"pair": "Co–Co", "distance_Å": 2.87, "neighbours": 1, "spins": "parallel", "J_meV": 32.0}, {"pair": "Co–Co", "distance_Å": 4.42, "neighbours": 1, "spins": "parallel", "J_meV": -0.42}, {"pair": "Co–Co", "distance_Å": 4.91, "neighbours": 1, "spins": "parallel", "J_meV": 0.05}, {"pair": "Co–Co", "distance_Å": 5.47, "neighbours": 1, "spins": "opposed", "J_meV": -0.31}, {"pair": "Co–Co", "distance_Å": 5.48, "neighbours": 1, "spins": "opposed", "J_meV": 0.18}, {"pair": "Co–Co", "distance_Å": 5.57, "neighbours": 1, "spins": "parallel", "J_meV": -0.8}, {"pair": "Co–Co", "distance_Å": 5.69, "neighbours": 2, "spins": "parallel", "J_meV": 0.32}, {"pair": "Co–Co", "distance_Å": 5.88, "neighbours": 2, "spins": "opposed", "J_meV": -0.6}, {"pair": "Co–Co", "distance_Å": 6.33, "neighbours": 2, "spins": "opposed", "J_meV": -0.5}, {"pair": "Co–Co", "distance_Å": 6.38, "neighbours": 1, "spins": "opposed", "J_meV": -0.38}, {"pair": "Co–Co", "distance_Å": 6.51, "neighbours": 2, "spins": "parallel", "J_meV": 0.28}, {"pair": "Co–Co", "distance_Å": 6.82, "neighbours": 1, "spins": "opposed", "J_meV": -0.7}]}, "structure": {"cell": {"a": 5.69, "b": 5.878, "c": 6.325, "alpha": 64.38, "beta": 89.37, "gamma": 85.55}, "sites": [["Na", "2i", 0.0632, 0.245, 0.2561], ["Na", "2i", 0.357, 0.7293, 0.0201], ["Na", "2i", 0.4385, 0.7315, 0.5549], ["Co", "2i", 0.1404, 0.3086, 0.6905], ["O", "2i", 0.1945, 0.5758, 0.374], ["O", "2i", 0.2421, 0.0292, 0.6554], ["O", "2i", 0.2534, 0.4069, 0.8999]], "relaxed_in": "r²SCAN+U (U = 2.3 eV on Co)", "starting_structure": "a measured one from the Crystallography Open Database"}, "ground_state": {"method": "r²SCAN+U", "program": "dft", "energy_above_hull_meV_per_atom": 0, "magnetic_order": "antiferromagnetic"}, "notes_on_the_results": {"notes": ["They are fitted to E = −Σ J e·e over pairs of unit vectors, so a positive J favours parallel spins. There are 12 couplings, out to 6.8 Å, which take in those of longer bonds. The fit misses the energies by 0.05 meV per spin, where those energies span 35 meV per spin.", "All of one atom's couplings add up to: Co +35.5 meV. In such a sum each counts as positive where it favours this order. In the model, parallel spins lie 3.4 meV per spin above this order, with the structure held.", "In the model this order is stable against every small turn, so no spiral, canting or other order lies lower.", "The remaining notes are on the crystal's structure and ground state.", "Learned potentials relaxed some other structures of this formula and put them higher, and DFT didn't calculate them, so one may still be lower."]}, "run_times": {"this_property": ["r²SCAN+U single point, 21 runs (28 atoms, spin-polarised): from 9 s to 18 s (both of those: 24 k-points) on 16 vCPUs, summing to 4.7 min.", "r²SCAN+U single point, 2 runs (14 atoms, 48 k-points, spin-polarised): 23 to 35 s each on 4 vCPUs (AMD EPYC).", "UppASD, classical Heisenberg Monte Carlo temperature scan with the model's ground state and spin waves (4 spins and 32 couplings per cell, supercells of some thousands of spins): 21 s on 16 vCPUs (AMD EPYC).", "Together these used 85 vCPU-minutes."]}}